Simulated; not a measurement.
{"formula": "Y2NiRuO6", "space_group": "P2_1/c", "property": "lattice thermal conductivity", "of": {"temperature_K": 600}, "method": {"name": "the phonons' Boltzmann equation with three-phonon, four-phonon and isotope scattering but none by spins, and wave-like tunnelling between branches, on forces from r²SCAN+U", "program": "The DFT code, phono3py 4.13 and FourPhonon 1.3, with our own scripts for the force constants", "known_error": "In our test of r²SCAN near 300 K on 7 crystals with such strongly damped phonons, it was typically a factor of 1.4 from the measured value, and mostly too low. None of those was a metal or a magnet, or held hydrogen."}, "notes": ["The crystal is taken as perfectly ordered, and any mixing of its elements on one kind of site, as in a solid solution, would usually lower the conductivity, and greatly if their masses differ widely.", "The conductivity is a mean over directions, for the perfect lattice as it is at 0 K, whether or not that survives to this temperature.", "The force constants were fitted to the forces in 70 randomly displaced supercells, with Born charges found by perturbation theory with PBEsol+U, on the crystal as relaxed in that, with a U of 6.2 eV on Ni and 3.5 eV on Ru.", "The forces are those of the ferrimagnetic state that was calculated, at 0 K. Heat that the spins carry is left out, and so is their scattering of phonons. That scattering would lower the lattice's part, above all where the spins are disordered. In our test at 300 K, MnF₂, MnO and MnTe, and NiO and Fe₂O₃ with a U, came out at 0.7 to 1.4 times their measured conductivities, but Cr₂O₃ at 3.4 times.", "The strongest bonds set the cubic forces' share, which says little of a loosely held atom.", "The carriers' medians are weighted by the heat that each mode carries, and that of the free path needn't be the product of the other two. These medians follow whichever modes still carry the heat, so more scattering can raise them.", "Branches are counted from the lowest at each wavevector.", "The phonons' mesh has 315 wavevectors, and a listed mode's share of the heat is that of all its equivalent wavevectors together. The modes nearest Γ also stand for the longer waves that the mesh misses, so their shares, and those of the lowest frequencies, depend on the mesh.", "Tunnelling between branches is in the conductivity, and is left out of the shares of the heat and of the medians.", "An element's sites are numbered in the order in which the structure lists them.", "The heat capacity and the diffusivity too are the vibrations' alone.", "Wavevectors q are in the reciprocal axes of the conventional cell.", "The remaining notes are on the crystal's structure and ground state.", "r²SCAN+U can choose the wrong magnetic order, or give one to a crystal that really has none."], "caution": "Some of these results are doubtful; see the notes after them.", "values": {"conductivity_W_per_m_K": 3.4, "conductivity_by_axis_W_per_m_K": {"a": 3.0, "b": 3.6, "c": 3.3}, "principal_conductivities_W_per_m_K": [3.0, 3.6, 3.6], "isotopically_pure_conductivity_W_per_m_K": 3.4, "conductivity_in_100_nm_grains_W_per_m_K": 2.8, "conductivity_by_axis_within_one_100_nm_grain_W_per_m_K": {"a": 2.5, "b": 2.9, "c": 2.8}, "frequency_below_which_heat_is_carried_in_100_nm_grains_cm-1": {"50%": 80, "90%": 274}, "percent_of_heat_by_the_lowest_three_branches_in_100_nm_grains": 64, "lattice_thermal_diffusivity_mm2_per_s": 0.99, "isochoric_heat_capacity_MJ_per_m3_K": 3.44, "heat_carriers": {"median_free_path_nm": 19, "median_speed_km_per_s": 3.1, "median_lifetime_ps": 4.8, "percent_of_heat_capacity_that_carries_half_the_heat": 0.47}, "frequency_below_which_heat_is_carried_cm-1": {"50%": 66, "90%": 236}, "percent_of_heat_by_frequency_cm-1": {"0 to 50": 22, "50 to 100": 50, "100 to 150": 8, "150 to 200": 7, "200 to 250": 4, "250 to 300": 2, "300 to 350": 1, "350 to 400": 1, "over 400": 5}, "percent_of_heat_by_branch": {"1": 24, "2": 21, "3": 26, "4": 3, "5": 1, "6": 1, "7 to 60": 22}, "modes_that_carry_the_most_heat": [{"branch": 3, "at": "q = (0, 1/7, 0)", "equivalent_wavevectors": 2, "frequency_cm-1": 58, "speed_km_per_s": 6.8, "lifetime_ps": 15, "percent_of_heat": 5.6}, {"branch": 3, "at": "q = (1/9, 0, −1/45)", "equivalent_wavevectors": 2, "frequency_cm-1": 51, "speed_km_per_s": 6.1, "lifetime_ps": 17, "percent_of_heat": 4.8}, {"branch": 3, "at": "q = (1/9, 0, −2/9)", "equivalent_wavevectors": 2, "frequency_cm-1": 54, "speed_km_per_s": 6.2, "lifetime_ps": 10, "percent_of_heat": 3.0}, {"branch": 3, "at": "q = (1/9, 1/7, −1/45)", "equivalent_wavevectors": 4, "frequency_cm-1": 79, "speed_km_per_s": 6.5, "lifetime_ps": 5.0, "percent_of_heat": 2.8}, {"branch": 3, "at": "q = (0, 1/7, 1/5)", "equivalent_wavevectors": 4, "frequency_cm-1": 84, "speed_km_per_s": 6.4, "lifetime_ps": 5.0, "percent_of_heat": 2.8}, {"branch": 3, "at": "q = (0, 0, 1/5)", "equivalent_wavevectors": 2, "frequency_cm-1": 58, "speed_km_per_s": 6.2, "lifetime_ps": 8.8, "percent_of_heat": 2.6}, {"branch": 2, "at": "q = (0, 1/7, 0)", "equivalent_wavevectors": 2, "frequency_cm-1": 33, "speed_km_per_s": 3.9, "lifetime_ps": 18, "percent_of_heat": 2.2}, {"branch": 1, "at": "q = (0, 0, 1/5)", "equivalent_wavevectors": 2, "frequency_cm-1": 31, "speed_km_per_s": 3.4, "lifetime_ps": 23, "percent_of_heat": 2.1}], "heat_capacity_weighted_anharmonic_linewidth_percent_of_frequency": 4.2, "cubic_forces_at_classical_thermal_displacements_percent_of_harmonic": 22, "four_phonon_percent_of_heat_carrying_phonons_scattering": 10, "tunnelling_percent_of_conductivity": 20}, "structure": {"cell": {"a": 5.251, "b": 5.737, "c": 9.182, "beta": 125.24}, "sites": [["Y", "4e", 0.2216, 0.0795, 0.7495], ["Ni", "2a", 0, 0, 0], ["Ru", "2d", 0.5, 0, 0.5], ["O", "4e", 0.1286, 0.1899, 0.443], ["O", "4e", 0.2591, 0.6949, 0.4392], ["O", "4e", 0.3779, 0.0429, 0.2562]], "relaxed_in": "r²SCAN+U (U = 2.4 eV on Ni)", "starting_structure": "a calculated one from the Materials Project"}, "ground_state": {"method": "r²SCAN+U", "program": "dft", "energy_above_hull_meV_per_atom": 12, "magnetic_order": "ferrimagnetic"}, "notes_on_the_results": {"notes": ["The direction of the lowest principal value lies 6° from a.", "The conductivity would be 9% higher without four-phonon scattering, and unchanged in the relaxation-time approximation.", "Our own correction for the longest sound waves, which phono3py's mesh samples poorly, gives 15% of the conductivity.", "The grains' walls are taken to scatter every phonon. The conductivity in grains includes 0.69 W/(m K) of tunnelling, which was calculated again with the walls' scattering added to the modes' widths. The values by axis within one grain include tunnelling.", "Tunnelling isn't calculated again for the mean values without four-phonon scattering and with one isotope of each element, but is held at 0.69 W/(m K).", "By the fitted force constants, the lowest optical mode at Γ is 92 cm⁻¹, with 61% of its kinetic energy on Y, 19% on O (10% on O1) and 17% on Ru; and the lowest mode of the waves that double the cell, at q = (0, 0, 1/2), is 72 cm⁻¹, moving the atoms mostly along a, with 45% of its kinetic energy on Y, 22% on Ru, 21% on O and 12% on Ni. A mode can be low because its atoms are heavy, so these shares needn't show which atom is held most loosely.", "At 600 K its phonons are strongly damped. Heat then also shifts their frequencies, which is left out, and can change the value by a third or more.", "A separate calculation of its harmonic spectrum, by frozen waves, found no imaginary mode at its own wavevectors.", "The remaining notes are on the crystal's structure and ground state.", "The crystal has moments on Ru, which has no U, and in our tests on such compounds the gap in r²SCAN+U was typically a third of HSE06's.", "The ground state leaves out spin–orbit coupling, which is strong on Ru, and can change or remove the moments, and with them the order and any gap."]}, "run_times": {"this_property": ["Drawing of randomly displaced supercells: 2 s on 4 vCPUs (AMD EPYC).", "r²SCAN+U single point, 74 runs (spin-polarised): from 61 s (60 atoms, 36 k-points) to 21 min (100 atoms, 48 k-points) on 16 vCPUs, summing to 6.4 h.", "PBEsol+U single point, 4 runs (20 atoms, spin-polarised): from 8 s (24 k-points, light settings) to 22 s (48 k-points) on 4 vCPUs (Intel Xeon), summing to 58 s.", "PBEsol+U single point (20 atoms, 180 k-points, spin-polarised): 38 s on 16 vCPUs (Intel Xeon).", "PBEsol+U search for the lowest filling of the orbitals, 2 runs (20 atoms, 12 k-points, spin-polarised, light settings): 10 to 77 s each on 4 vCPUs (Intel Xeon).", "PBEsol+U relaxation (20 atoms, 48 k-points, spin-polarised, 6 steps): 42 s on 16 vCPUs (Intel Xeon).", "PBEsol+U single point with band energies, 3 runs (20 atoms, 180 k-points, spin-polarised): from 25 s (bands at 47 k-points) to 39 s (bands at 101 k-points) on 16 vCPUs (Intel Xeon), summing to 91 s.", "PBEsol+U DFPT permittivity and Born charges with their ground state (20 atoms, 96 k-points, further k-points of its own for the field's response, spin-polarised): 2.6 min on 16 vCPUs (Intel Xeon).", "phono3py and FourPhonon, phonon Boltzmann transport with three-phonon scattering and randomly sampled four-phonon processes, after a fit of force constants to given forces (20 atoms, 315 three-phonon q-points): 4.8 min on 16 vCPUs (AMD EPYC).", "Together these used 106 vCPU-hours."]}}